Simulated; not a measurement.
{"formula": "DyAu3Al7", "space_group": "R-3c", "property": "surface energy and work function", "of": {"face": "(1 0 -1 1)", "terminations": ["AuAl, with Dy at 0.47 Å beneath it as cut", "Al, with Al at 0.14 Å and AuAl at 0.68 Å beneath it as cut"]}, "method": {"name": "r²SCAN on a slab", "program": "our DFT code", "known_error": "In our r²SCAN tests, work functions were 0.2 eV too low on average and up to 0.7 (37 faces of 16 crystals), and five elements' mean surface energies within 21% of measurement; compounds' are untested."}, "notes": ["The surface stress is rough: in our test on one face of a metal, it went from 0.8 to 1.9 N/m with the mesh and the thickness.", "The cut breaks 13.5 Au–Al (2.57 to 2.65 Å), 10.1 Al–Al (2.79 to 2.88 Å), 10.1 Dy–Al (3.29 to 3.36 Å) and 5.1 Dy–Au (3.23 Å) bonds per nm², for the two new faces together.", "The slab's two sides differ, so its energy and stress are their means, and any pair of numbers is in the order of the terminations.", "The slab is bare and stoichiometric. A learned potential (PET-OMat) chose its cut and starting positions, from which r²SCAN relaxed it, with its middle held. A reconstruction may have been missed, and no other thickness was tried.", "The values leave out spin–orbit coupling.", "The remaining notes are on the crystal's structure and ground state.", "Dy is calculated as trivalent, with its 4f electrons held in the core, so their moment and levels are left out. Its PAW file is pslibrary's, regenerated with an added f projector that was set by agreement with VASP.", "The ground state's values with spin–orbit coupling are our DFT code's without it, plus the changes that VASP finds in r²SCAN, since our DFT code can't add it with our PAW files that hold 4f electrons in the core."], "values": {"mean_surface_energy_J_per_m2": 1.39, "work_function_eV": [4.01, 4.37], "mean_tensile_surface_stress_averaged_over_directions_N_per_m": 0.7, "outer_atoms_move_out_from_slab_middle_A": [{"Au": -0.33, "Al": -0.16}, {"Al": -0.26}]}, "structure": {"cell": {"a": 8.048, "c": 20.946}, "sites": [["Dy", "6b", 0, 0, 0], ["Au", "18e", 0.3251, 0, 0.25], ["Al", "6a", 0, 0, 0.25], ["Al", "36f", 0.01, 0.205, 0.1371]], "relaxed_in": "r²SCAN", "starting_structure": "a measured one from the Crystallography Open Database", "slab": {"atoms": 44, "thickness_A": 13.2, "surface_cell": {"a": 8.05, "b": 8.39, "gamma": 118.7}}}, "ground_state": {"method": "r²SCAN", "program": "our DFT code", "energy_above_hull_meV_per_atom": 0, "magnetic_order_without_4f_moments": "none"}, "notes_on_the_results": {"notes": ["Another cut of this face gives 1.35 J/m², as the mean of its two sides."]}, "run_times": {"this_property": ["The learned potential PET-OMat, first guess at the structure, which DFT may not use (22 atoms): 11 s on 4 vCPUs (AMD EPYC).", "The learned potential PET-OMat, screening and relaxations of candidate slabs, 4 runs (at most 112 atoms): from 1.7 min (1 face) to 4.5 min (14 faces) on 16 vCPUs, summing to 10 min.", "Our DFT code, r²SCAN relaxation in a fixed cell, 6 runs (cell with vacuum): from 64 s (44 atoms, 25 k-points, 9 steps) to 8.2 min (88 atoms, 15 k-points, 8 steps) on 16 vCPUs, summing to 17 min.", "Our DFT code, r²SCAN single point, 11 runs: from 30 s (44 atoms, 49 k-points, cell with vacuum) to 4.9 min (88 atoms, 28 k-points, cell with vacuum) on 16 vCPUs, summing to 23 min.", "Together these used 13 vCPU-hours.", "These runs were for 6 cuts of its faces together."]}}